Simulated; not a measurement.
{"formula": "NaLi2CuH4", "space_group": "I-42m", "property": "refractive index and optical absorption", "method": {"name": "r²SCAN by independent particles, moved to HSE06's gap, without excitons, local fields, phonons or spin–orbit coupling", "program": "dft", "known_error": "In our tests on 54 crystals with direct gaps over 1.2 eV, it missed the refractive index measured below the gap by 3% on average, while Abbe numbers were about a quarter too high, and absorption near the edge was often only half the measured."}, "notes": ["The onsets share the error of HSE06's gap. In our tests on 80 compounds of Cu or Ag, HSE06 missed the measured gap by 0.35 eV on average, and was usually too narrow.", "Coordinates of k are in the reciprocal axes of the conventional cell.", "The remaining notes are on the crystal's structure and ground state.", "The gap in r²SCAN is typically 20 to 30% too narrow, by our tests."], "structure": {"cell": {"a": 4.785, "c": 6.928}, "sites": [["Na", "2a", 0, 0, 0], ["Li", "4d", 0, 0.5, 0.25], ["Cu", "2b", 0, 0, 0.5], ["H", "8i", 0.1953, 0.1953, 0.3656]], "relaxed_in": "r²SCAN", "starting_structure": "a calculated one from the Alexandria database"}, "values": {"refractive_index_at_long_wavelengths": 1.98, "electronic_permittivity": 3.92, "refractive_index_at_589_nm": 2.07, "refractive_index_at_589_nm_by_polarisation": {"across c": 2.05, "along c": 2.11}, "birefringence_at_long_wavelengths": 0.053, "birefringence_at_589_nm": 0.066, "abbe_number": 15, "onset_of_direct_absorption_at_1_per_μm_eV": 4.37, "onset_above_band_gap_eV": 1.17, "onset_of_direct_absorption_at_10_per_μm_eV": 4.52, "direct_absorption_at_589_nm_per_μm": 0, "efficiency_of_an_ideal_solar_cell_0.5_μm_thick_by_direct_absorption_percent": 0.0}, "ground_state": {"method": "r²SCAN", "program": "dft", "energy_above_hull_meV_per_atom": 27, "magnetic_order": "none"}, "notes_on_the_results": {"notes": ["Every transition is moved up by 0.81 eV, which makes the least direct gap 4.36 eV, as in HSE06. The band gap in HSE06 is 3.20 eV, and without phonons nothing is absorbed between the two.", "The transition across r²SCAN's least direct gap, at the zone-boundary point k = (0.5, 0.5, 0), is allowed: its Kane energy 2|p|²/m is 2.26 eV, as a mean over polarisations (3.4 across c and 0.00 along c).", "The polarisations' onsets lie close together: their spread, from where one reaches 1 per μm to where all do, is 0.07 eV.", "Up to 11 eV, the mean ε₂, smoothed by 0.1 eV, has peaks of 8.6 at 5.0 eV and 4.7 at 8.4 eV.", "Sunlight (AM1.5G) offers 1.1 mA/cm² above the band gap of 3.20 eV, of which a film 500 nm thick on a mirror, with no reflection at its front, absorbs 0.0 by direct transitions. With only the radiative loss of a perfect absorber with that gap, a film's efficiency would be 0.0%. With so indirect a gap a real film also absorbs with a phonon's help, as silicon does, and could be far more efficient."]}, "run_times": {"this_property": ["HSE06 single point with band energies (8 atoms, 5×5×5 k-mesh, bands at 2 k-points): 10 s on 16 vCPUs (Intel Xeon).", "r²SCAN single point with independent-particle optics (8 atoms, 200 k-points, 100-point k-mesh for the optics, 40 bands, k·p interpolation between the k-points): 43 s on 4 vCPUs (Intel Xeon).", "r²SCAN single point with independent-particle optics (8 atoms, 200 k-points, 1 k-point for the optics, 13 empty bands): 12 s on 4 vCPUs (Intel Xeon).", "Together these used 6.3 vCPU-minutes."]}}